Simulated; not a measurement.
{"formula": "ZnBeSe2", "space_group": "I-42d", "property": "point defect", "of": {"defect": "Se vacancy"}, "method": {"name": "HSE06 supercell at one k-point, with the atoms held where r²SCAN left them after a search in PBEsol, and corrected for its size", "program": "VASP 6.6.1, with our DFT code for the band gap and the permittivities, and pydefect 0.10.1 for the correction", "known_error": "Seven anion vacancies' levels were 0.5 eV from measured ones on average."}, "notes": ["Charges from +2 to −4 were calculated, in a supercell of 48 atoms whose images lie 10.1 Å apart. There, at one mean-value k-point, away from Γ, VASP relaxed 20 defect structures with PBEsol, and then, with r²SCAN, the best at each charge that the defect held. A relaxation stops, often at its first step in the second functional, once it is predicted to gain under 4 meV more in the first or 8 meV in the second, and that gain is counted. One that runs out of steps may have up to 50 meV left. The size correction (after Kumagai and Oba) uses a static permittivity of 8.6 to 8.7 by axis.", "VASP then ran HSE06 on six of the defect's structures and on the perfect cell, with the atoms held. Those are the states that were stable in r²SCAN or might become so, and the hybrid hasn't tested any other charge. The valence-band top is the perfect cell's highest level, moved by r²SCAN's step from its k-point to the true top, and the gap of 3.6 eV is HSE06's by our DFT code.", "Only the nearest neighbours are listed, so longer bonds may be left out.", "The remaining notes are on the crystal's structure and ground state.", "The gap in r²SCAN is typically 20 to 30% too narrow, by our tests."], "caution": "Some of these results are doubtful; see the notes after them.", "values": {"host_band_gap_eV": 3.61, "stable_charges": [2, 0, -2], "further_charges_may_be_stable": true, "transition_levels": [{"charges": "+2/0", "above_valence_band_eV": 1.41, "below_conduction_band_eV": 2.2}, {"charges": "0/-2", "above_valence_band_eV": 3.05, "below_conduction_band_eV": 0.56}]}, "structure": {"cell": {"a": 5.434, "c": 10.711}, "sites": [["Zn", "4a", 0, 0, 0], ["Be", "4b", 0, 0, 0.5], ["Se", "8d", 0.2815, 0.25, 0.125]], "relaxed_in": "r²SCAN", "starting_structure": "a calculated one, made by putting other elements into a structure from the Materials Project or the Crystallography Open Database and relaxing it with the learned potential PET-OMat"}, "ground_state": {"method": "r²SCAN", "program": "our DFT code", "energy_above_hull_meV_per_atom": 10, "magnetic_order": "none"}, "notes_on_the_results": {"notes": ["As the Fermi level rises through the gap, the defect's charge goes from +2 to 0, then −2. (+2/0) lies 1.41 eV above the valence-band top and 2.20 eV below the conduction-band bottom. It takes more than one electron at once (negative U), and there the charge +1 lies 0.36 eV higher. (0/−2) lies 3.05 eV above the valence-band top and 0.56 eV below the conduction-band bottom. It takes more than one electron at once (negative U), and there the charge −1 lies 0.12 eV higher.", "Counting from the valence-band top, the study from r²SCAN's energies, in the same gap, has (+2/0) at 1.31 eV; (0/−2) at 2.96 eV.", "At a charge of +2, its 2 nearest Be (at first 2.25 Å away) move about 0.55 Å outwards, and its 2 nearest Zn (at first 2.45 Å away) move about 0.55 Å outwards. At a charge of 0, its 2 nearest Be (at first 2.25 Å away) move about 0.35 Å outwards, and its 2 nearest Zn (at first 2.45 Å away) move about 0.65 Å inwards. At a charge of −2, one Zn atom nearby moves 1.8 Å towards the site, and then has 1 Be at 2.25 Å and 1 Zn at 2.56 Å, while one other Zn atom moves 1.1 Å.", "The study in r²SCAN has these doubts, which the hybrid hasn't tested. With the Fermi level at the conduction-band bottom, Zn on Se's site and a distant vacancy of Zn together cost 0.9 eV less, so there this vacancy may turn into such a pair.", "HSE06 often makes so wide a gap too narrow, by a few tenths of an eV or, in the widest, by over 2 eV, so levels may lie further from one edge or both than is given, and one just inside the true gap may be missed."]}, "run_times": {"this_property": ["Our DFT code, r²SCAN single point (8 atoms, 75 k-points): 7 s on 4 vCPUs (AMD EPYC).", "Our DFT code, HSE06 single point with band energies (8 atoms, 32 k-points, bands at 1 k-point): 26 s on 16 vCPUs (AMD EPYC).", "Our DFT code, r²SCAN single point with band energies (8 atoms, 147 k-points, bands at 4 k-points): 8 s on 4 vCPUs (AMD EPYC).", "Our DFT code, r²SCAN DFPT Γ-point phonons, permittivity and Born charges with their ground state (8 atoms, 75 k-points, further k-points of its own for the field's response): 17 s on 16 vCPUs (AMD EPYC).", "pydefect, finite-size charge corrections, 27 runs: 2 to 3 s each on 4 vCPUs, summing to 65 s.", "Its runs, timed or not, include those on the perfect crystal, and the semilocal search for the defect's structures."]}}